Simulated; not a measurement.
{"formula": "CaSn2N2", "space_group": "R-3m", "property": "lattice thermal conductivity", "of": {"temperature_K": 300}, "method": {"name": "the phonons' Boltzmann equation with three-phonon, four-phonon and isotope scattering, and wave-like tunnelling between branches, on forces from r²SCAN+rVV10", "program": "The DFT code, phono3py 4.13 and FourPhonon 1.3, with our own scripts for the force constants", "known_error": "In our test of r²SCAN+rVV10 near 300 K on 14 crystals of layers or chains, and none of molecules, it was typically a factor of 1.4 from the measured value, and mostly too high."}, "notes": ["The conductivity is a mean over directions, for the perfect lattice as it is at 0 K, whether or not that survives to this temperature.", "The force constants were fitted to the forces in 114 randomly displaced supercells, with Born charges found by perturbation theory with r²SCAN.", "The strongest bonds set the cubic forces' share, which says little of a loosely held atom.", "The carriers' medians are weighted by the heat that each mode carries, and that of the free path needn't be the product of the other two. These medians follow whichever modes still carry the heat, so more scattering can raise them.", "Branches are counted from the lowest at each wavevector.", "The phonons' mesh has 2,601 wavevectors, and a listed mode's share of the heat is that of all its equivalent wavevectors together. The modes nearest Γ also stand for the longer waves that the mesh misses, so their shares, and those of the lowest frequencies, depend on the mesh.", "Tunnelling between branches is in the conductivity, and is left out of the shares of the heat and of the medians.", "The grains' walls are taken to scatter every phonon.", "The crystal is taken as perfectly ordered, and any mixing of its elements on one kind of site, as in a solid solution, would usually lower the conductivity, and greatly if their masses differ widely.", "Wavevectors q are in the reciprocal axes of the conventional cell.", "The values leave out spin–orbit coupling.", "The remaining notes are on the crystal's structure and ground state.", "The gap in r²SCAN+rVV10 is typically 20 to 30% too narrow, by our tests."], "caution": "Some of these results are doubtful; see the notes after them.", "values": {"conductivity_W_per_m_K": 11, "conductivity_by_axis_W_per_m_K": null, "isotopically_pure_conductivity_W_per_m_K": 12, "conductivity_in_100_nm_grains_W_per_m_K": 7.2, "frequency_below_which_heat_is_carried_in_100_nm_grains_cm-1": {"50%": 91, "90%": 239}, "percent_of_heat_by_the_lowest_three_branches_in_100_nm_grains": 58, "lattice_thermal_diffusivity_mm2_per_s": 5.7, "isochoric_heat_capacity_MJ_per_m3_K": 1.94, "heat_carriers": {"median_free_path_nm": 40, "median_speed_km_per_s": 2.6, "median_lifetime_ps": 12, "percent_of_heat_capacity_that_carries_half_the_heat": 2.5}, "frequency_below_which_heat_is_carried_cm-1": {"50%": 71, "90%": 202}, "percent_of_heat_by_frequency_cm-1": {"0 to 50": 39, "50 to 100": 31, "100 to 150": 18, "150 to 200": 3, "200 to 250": 5, "250 to 300": 3, "over 300": 3}, "percent_of_heat_by_branch": {"1": 25, "2": 18, "3": 26, "4": 8, "5": 6, "6": 4, "7 to 15": 13}, "modes_that_carry_the_most_heat": [{"branch": 3, "at": "q = (0, 0, 1/3)", "equivalent_wavevectors": 2, "frequency_cm-1": 10, "speed_km_per_s": 2.5, "lifetime_ps": 1400, "percent_of_heat": 3.3}, {"branch": 3, "at": "q = (1/17, 0, 0)", "equivalent_wavevectors": 6, "frequency_cm-1": 38, "speed_km_per_s": 5.4, "lifetime_ps": 38, "percent_of_heat": 2.3}, {"branch": 3, "at": "q = (1/17, 0, 1/3)", "equivalent_wavevectors": 6, "frequency_cm-1": 37, "speed_km_per_s": 5.3, "lifetime_ps": 40, "percent_of_heat": 1.9}, {"branch": 3, "at": "q = (0, 1/17, 1/3)", "equivalent_wavevectors": 6, "frequency_cm-1": 38, "speed_km_per_s": 5.3, "lifetime_ps": 35, "percent_of_heat": 1.7}, {"branch": 3, "at": "q = (1/17, 0, 2/3)", "equivalent_wavevectors": 6, "frequency_cm-1": 38, "speed_km_per_s": 5.0, "lifetime_ps": 40, "percent_of_heat": 1.3}, {"branch": 1, "at": "q = (0, 1/17, 1/3)", "equivalent_wavevectors": 6, "frequency_cm-1": 14, "speed_km_per_s": 2.1, "lifetime_ps": 180, "percent_of_heat": 1.3}, {"branch": 2, "at": "q = (1/17, 0, 0)", "equivalent_wavevectors": 6, "frequency_cm-1": 23, "speed_km_per_s": 3.2, "lifetime_ps": 54, "percent_of_heat": 1.2}, {"branch": 3, "at": "q = (0, 1/17, 2/3)", "equivalent_wavevectors": 6, "frequency_cm-1": 40, "speed_km_per_s": 5.1, "lifetime_ps": 34, "percent_of_heat": 1.1}], "heat_capacity_weighted_anharmonic_linewidth_percent_of_frequency": 1.8, "cubic_forces_at_classical_thermal_displacements_percent_of_harmonic": 17, "four_phonon_percent_of_heat_carrying_phonons_scattering": 4, "tunnelling_percent_of_conductivity": 1}, "structure": {"cell": {"a": 3.344, "c": 28.279}, "sites": [["Ca", "3a", 0, 0, 0], ["Sn", "6c", 0, 0, 0.2356], ["N", "6c", 0, 0, 0.3873]], "relaxed_in": "r²SCAN+rVV10", "starting_structure": "a calculated one from the Alexandria database"}, "ground_state": {"method": "r²SCAN+rVV10", "program": "dft", "energy_above_hull_meV_per_atom": 98, "magnetic_order": "none"}, "notes_on_the_results": {"notes": ["The values by direction aren't settled, since the mesh of phonons is too coarse for them.", "The conductivity would be 5% higher without four-phonon scattering, and 5% lower in the relaxation-time approximation.", "Our own correction for the longest sound waves, which phono3py's mesh samples poorly, gives 6% of the conductivity.", "By the fitted force constants, the lowest optical mode at Γ is 65 cm⁻¹, moving the atoms mostly perpendicular to c, with 97% of its kinetic energy on Sn; and the lowest mode of the waves that double the cell, at q = (0, 0, 3/2), is 15 cm⁻¹, moving the atoms mostly perpendicular to c, with 78% of its kinetic energy on Sn and 13% on Ca. Under 40 cm⁻¹ the fit can be off by tens of cm⁻¹, and can hide a weak instability. A mode can be low because its atoms are heavy, so these shares needn't show which atom is held most loosely.", "A separate calculation of its harmonic spectrum, by frozen waves, found no imaginary mode at its own wavevectors."]}, "run_times": {"this_property": ["Drawing of randomly displaced supercells: 1 s on 4 vCPUs (AMD EPYC).", "r²SCAN+rVV10 single point, 44 runs: from 6 s (30 atoms, 12 k-points) to 18 s (30 atoms, 36 k-points) on 16 vCPUs (AMD EPYC), summing to 6.3 min.", "r²SCAN+rVV10 single point, 74 runs: from 11 s (20 atoms, 18 k-points) to 21 s (30 atoms, 10 k-points) on 4 vCPUs (AMD EPYC), summing to 18 min.", "r²SCAN DFPT permittivity and Born charges with their ground state (5 atoms, 169 k-points, further k-points of its own for the field's response): 40 s on 4 vCPUs (AMD EPYC).", "phono3py and FourPhonon, phonon Boltzmann transport with three-phonon scattering and randomly sampled four-phonon processes, after a fit of force constants to given forces (5 atoms, 2,601 three-phonon q-points): 5.1 min on 16 vCPUs (AMD EPYC).", "Together these used 4.3 vCPU-hours."]}}